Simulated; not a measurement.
{"formula": "YZn11Al", "space_group": "C2/m", "property": "orbital make-up of the electronic states", "method": {"name": "r²SCAN, with Löwdin's projections of the states", "program": "our DFT code", "known_error": "In our tests on 61 crystals, our DFT code and VASP agreed within 0.05 eV on a centre and 1 point on a share nine times in ten, but another choice of orbitals often changes a share by 10 to 60% of itself, and typically moves a centre by 0.1 eV, or by 0.3 for an early metal's d and 0.7 for a metal's p."}, "notes": ["Our DFT code projects the states on free atoms' orbitals, made orthogonal by Löwdin's method, and our own script averages over energy, so counts and shares are approximate.", "A shell's centre is the mean energy of the middle 80% of its filled states, over all its element's atoms, and its marks are the means around their 10% and 90% points. Its count includes its share of the bonds, so a formally empty shell has one too.", "In our tests against measurement (in arXiv:1505.05245 and arXiv:2007.11150), r²SCAN put the d states of Zn and Cd 1.6 to 3.2 eV too high.", "Energies are from the Fermi level, and states are counted down to −17 eV. A shell may have gaps between its marks, so its centre is a mean and needn't be a level. Weight in a distant band can pull a mark far out, and the centre too.", "Densities of states are of both spins, and are converged to about 5%, except beside narrow peaks and in dips. Those at the Fermi level are averaged over about 0.1 eV, so beside a steep edge they take in its tail.", "The d shell of Y is wide enough to take in part of the neighbours' states, so its weight in the filled states and at the Fermi level can be too high."], "caution": "Some of these results are doubtful; see the notes after them.", "structure": {"cell": {"a": 5.217, "b": 12.337, "c": 6.69, "beta": 112.66}, "sites": [["Y", "2a", 0, 0, 0], ["Zn", "2d", 0, 0.5, 0.5], ["Zn", "4e", 0.25, 0.25, 0], ["Zn", "8j", 0.1058, 0.3899, 0.2169], ["Zn", "8j", 0.178, 0.178, 0.3537], ["Al", "2c", 0, 0, 0.5]], "relaxed_in": "r²SCAN", "starting_structure": "a calculated one from the Alexandria database"}, "values": {"filled_shells": {"Y 4d": {"electrons_per_atom": 3.1, "centre_eV": -2.32, "lower_mark_eV": -7.0, "upper_mark_eV": -0.5}, "Zn 3d": {"electrons_per_atom": 10.0, "centre_eV": -7.97, "lower_mark_eV": -8.7, "upper_mark_eV": -7.4}, "Al 3p": {"electrons_per_atom": 3.5, "centre_eV": -4.27, "lower_mark_eV": -8.6, "upper_mark_eV": -1.2}}, "states_at_the_fermi_level_per_eV_per_atom": 0.21, "mean_states_per_eV_per_atom_in_ranges_from_the_fermi_level": {"−1.5 to 0 eV": 0.28, "−0.3 to 0 eV": 0.2, "0 to 0.3 eV": 0.23, "0 to 1.5 eV": 0.24}, "shares_at_the_fermi_level_percent": {"Y 4d": 21, "Al 3p": 9, "Zn 3d": 2, "the rest": 68}, "states_at_the_fermi_level_per_eV_per_atom_of_its_element": {"Y 4d": 0.58, "Zn 3d": 0.006, "Al 3p": 0.25}}, "ground_state": {"method": "r²SCAN", "program": "our DFT code", "energy_above_hull_meV_per_atom": 9, "magnetic_order": "none"}, "notes_on_the_results": {"notes": ["Within 1.5 eV of the Fermi level the density of states, per eV and atom and averaged over about 0.1 eV, is highest (0.40) at −0.95 eV. Within 1.5 eV of the Fermi level it is lowest (0.18) at −0.30 eV.", "The rest of the states lies in shells that aren't named, such as most elements' outer s, or in no orbital, as between the atoms. At the Fermi level it is so large that the named shells are a poor description. Most metals' empty p shells aren't projected on, so their neighbours' counts and shares take in part of that weight."]}, "run_times": {"this_property": ["Our DFT code, r²SCAN single point with density of states (13 atoms, 384 k-points, 2,475-point k-mesh for the density of states): 65 s on 16 vCPUs (AMD EPYC)."]}}